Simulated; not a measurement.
{"formula": "Sr3SnSe4", "space_group": "Pmm2", "property": "band gap", "method": {"name": "HSE06, without phonons or spin–orbit coupling, but for the values that name the coupling", "program": "dft", "known_error": "In our tests on 150 semiconductors to which it gave 1 to 4 eV, HSE06 missed the measured gap by 0.3 eV on average, and was up to about 1 eV too narrow in ionic ones."}, "notes": ["The change that spin–orbit coupling makes to the gap is from HSE06 made self-consistent with it.", "In our tests on 16 gaps under 4 eV, HSE06 with the coupling was 0.2 eV narrower than measured on average, and it can be 1 eV narrower in an ionic crystal.", "Coordinates of k are in the reciprocal axes of the conventional cell."], "structure": {"cell": {"a": 4.365, "b": 12.399, "c": 4.412}, "sites": [["Sr", "1a", 0, 0, 0], ["Sr", "2h", 0.5, 0.2528, 0.4968], ["Sn", "1b", 0, 0.5, 0.014], ["Se", "1c", 0.5, 0, 0.4998], ["Se", "1d", 0.5, 0.5, 0.4311], ["Se", "2g", 0, 0.2526, 0.9985]], "relaxed_in": "r²SCAN+rVV10", "starting_structure": "a calculated one from the Open Quantum Materials Database"}, "values": {"band_gap_eV": 1.08, "gap_type": "indirect, but nearly direct", "valence_top_at": "zone-boundary point k = (0, 0.5, 0.5)", "conduction_bottom_at": "zone-boundary point k = (0, 0, 0.5)", "least_direct_gap_eV": 1.11, "least_direct_gap_at": "zone-boundary point k = (0, 0, 0.5)", "band_gap_with_spin_orbit_eV": 1.01, "gap_type_with_spin_orbit": "indirect", "least_direct_gap_with_spin_orbit_eV": 1.04}, "ground_state": {"method": "r²SCAN+rVV10", "program": "dft", "energy_above_hull_meV_per_atom": 20, "band_gap_eV": 0.89, "band_gap_with_spin_orbit_eV": 0.81, "magnetic_order": "none"}, "notes_on_the_results": {"notes": ["At their nearest, the two edges' k-points lie 0.25 Å⁻¹ apart."]}, "run_times": {"this_property": ["HSE06 single point with band energies, 2 runs (8 atoms): 38 s (72 k-points, bands at 3 k-points) and 52 s (18 k-points, bands at 4 k-points) on 16 vCPUs.", "HSE06+SOC single point with band energies (8 atoms, 18 k-points, bands at 4 k-points): 5.0 min on 16 vCPUs (Intel Xeon).", "Together these used 1.7 vCPU-hours."]}}